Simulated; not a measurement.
{"title": "A matched pair for the selective deposition of Ru: RuCp₂, with no inhibitor, on O-covered Ru and on SiO₂", "precursor": "RuCp₂ [bis(cyclopentadienyl)ruthenium]", "co-reactant": "H₂ [hydrogen]", "series": ["Selective deposition: RuCp₂ [bis(cyclopentadienyl)ruthenium], with no inhibitor, on two surfaces. The first is each member in turn, and the second is amorphous SiO₂ with 4.1 OH per nm²", "Selective deposition: each precursor, with no inhibitor, on two surfaces. The first is Ru(0001), with a quarter layer of O in hcp hollows (2×2), and the second is amorphous SiO₂ with 4.1 OH per nm²"], "method": "Plane-wave PAW DFT, on periodic slabs. Learned potentials quenched any glass and proposed the poses and paths, and r²SCAN+rVV10 refined the lowest, so it gives the structures, bond lengths and charges. The other functionals' energies are single points on those structures, with hybrids only where the slab has a gap. A lower pose or path may exist, and only a few sorts of first reaction were searched.", "known_errors": "Such calculations failed our test of whether they predict a measured selectivity. A kinetic rule, which we fixed beforehand, turned their energies into a call of growth on one surface, on the other, or with no selectivity. It was right for 22 of 50 published cases (44%), where always saying “no selectivity” is right for 25. Of the 25 selective cases it got 6 and had 3 backwards, and it called 9 of the other 25 selective. Where all the functionals agreed it was right for 19 of 38. On 24 further cases it got 11, as does that same guess. This tests the slabs, the energies and that rule together, and says nothing of any one energy's accuracy. The simpler comparisons of rates that are given here weren't tested themselves, and neither they nor the methods' agreement should be read as a forecast of whether or where a film grows. Each surface is one small, ideal patch, which is taken to stay as it is. A rate is that of the most reactive site that was found, however scarce, so a face with few such sites can seem as reactive as one with many. Steps, grain boundaries, dirt, later reactions, the precursor's decomposition in the gas and the growth of nuclei are left out, so a ratio of first steps' rates isn't a film's selectivity. This method's transition states missed our check against measurements: r²SCAN+rVV10 put 18 of 19, mostly of small molecules on silicon and metals, lower against the gas than experiments do, and was off by 0.38 eV on average (76% of their mean size, or 3.7 decades in a rate at 250 °C), and rev-vdW-DF2 by 0.30 eV (59%). A second check judged r²SCAN+rVV10's mean errors by pass marks that we fixed beforehand. Its measurements are mostly of small molecules, and its desorptions mostly of weakly bound ones, near 200 K. The 55 free-energy barriers to desorption from metals were 22% off, mostly too high, which passes, but is no better than guessing one value for all (rev-vdW-DF2 was 30% off, mostly too low, and misses). Without Au and Ag r²SCAN+rVV10's error is 32%, which would miss. The 31 on bare oxides and graphite were 18% off, which passes (rev-vdW-DF2 was 29% off, and misses). The 20 prefactors of desorption were 1.5 decades off, mostly too high, which only just passes, but is no better than guessing one value for all. The 16 free-energy barriers to a first reaction on metals were 26% off, mostly too low, which misses (rev-vdW-DF2 was 26% off, mostly too low, and misses). The 14 free-energy barriers to a layer's decomposition on metals were 51% off, mostly too high, which misses, and is no better than guessing one value for all (rev-vdW-DF2 was 50% off, and misses). The worst was four times too high, in a perfect layer that left its fragments no free site, and 3 more layers gave no value. The 10 chances that a precursor reacts at a collision were 4.2 decades off, too high in 8, which misses, and is no better than guessing one value for all (rev-vdW-DF2 was 4.0 decades off, too high in 8, and misses). About half of those references are our estimates from the dose that saturates a face, whereas the calculation is for its best site. The 12 chances that H₂ or CH₄ reacts at a collision with a metal were 1.6 decades off, too high in 12, which passes (rev-vdW-DF2 was 1.0 decades off, too high in 10, and passes). The 43 full layers' densities were 27% off, which misses. On metals the outcome was right for 42 of 43 molecules that react on heating, and 18 of 27 that leave whole, which misses. Another 5 of its slowest cases hadn't ended. No rate was checked for a precursor of Mo, Ru or Hf, on a native oxide, or for any precursor on a layer. The SiO₂ slab isn't in its lowest form. The values here count from the slab as it was prepared, unless they say otherwise.", "definitions": "Energies are electronic ones, in eV, with no zero-point term. A binding energy, a top and a reaction energy count from the surface and the molecule apart, and are negative where they lie lower. A reaction's top is its highest saddle, or what stands in for one, and its products may lie higher still. Its barrier is that top above the whole molecule's bound state, as it's given. No barrier was searched between that state and the gas or a path's start, so the desorption barrier is taken as the binding's size. A reaction's values are those of the site where its path was followed, and its product may lie lower at another. A table of the fastest reaction's rates takes each method's own fastest at each temperature. A star marks what is bound to the surface, and ·H a molecule or ligand that has taken up a hydrogen.", "rates": {"about": "Rates are by transition-state theory, from each named method's energies on r²SCAN+rVV10's structures, with a value for each temperature. The spread is the range of the methods' logarithms. rev-vdW-DF2 and optB88-vdW are close kin, so their agreement shows little. Gases are ideal, with their translation, rigid rotation, symmetry number and spin. Calculated vibrations are r²SCAN+rVV10's harmonic ones, of the whole molecule and of the surface's light atoms that it engages. A small imaginary one counts as real, and any under 50 cm⁻¹ is raised to that. Estimated vibrations come from a rule of ours, which turns a gas's rigid motions into soft vibrations and is fitted to calculated ones, so their prefactors are only typical ones. On 919 calculated states, most of them outside that fit, it misses the free energy's thermal part by 12% on average (about 13-fold in a rate at 280 °C), and by far more with bulky ligands, so it's shifted to match a like calculated state where there is one. Every site is taken to cover 0.2 nm², to match the calculated one, to ignore its neighbours and to trap each molecule that strikes it while it's empty. Desorption follows from that by detailed balance. “At once” marks a constant over kT/h, about 10¹³ s⁻¹, where this theory fails and no spread is given. A reaction's rate is how fast an unreacted site is converted for good, if that were its only reaction. A product can fall back until its by-product leaves, or until a further step uses it up, which is assumed to take a second. Only the time that a site spends unreacted is counted, so a rate can exceed that step's. An H atom that splits off an arriving molecule on a metal is assumed not to return. The rate includes the wait for a molecule, so it can't exceed the collisions, and methods that all reach that limit may still differ on the barrier. Tunnelling, other conformers and a weakly bound molecule's free gliding are left out, so the spread isn't the whole error. These are single steps on an ideal face, and not rates of growth.", "celsius": [150, 250, 350], "pressures_Pa": {"precursor": 10, "co-reactant": 100}}, "surfaces": {"O-covered Ru": {"is": "Ru(0001), with a quarter layer of O in hcp hollows (2×2)", "work_function_eV": {"r²SCAN+rVV10": 5.29}}, "SiO₂": {"is": "amorphous SiO₂ with 4.1 OH per nm²", "note": "This is one patch of 1.5 nm² of one glass, whose sites differ from each other and from other patches'. It has strained small rings, and hollows about 5 Å deep.", "slab's_band_edges_from_the_vacuum_eV": {"r²SCAN+rVV10": {"highest_filled": -8.15, "lowest_empty": -1.93}, "HSE06-D3(BJ)": {"highest_filled": -9.09, "lowest_empty": -1.75}}}}, "precursor_on_the_clean_surfaces": {"O-covered Ru": {"cell": "1.01 nm², 68 atoms before the gas, 3×3 k-points and 540 eV", "whole_molecule": {"shortest_distances_Å": {"its C to the face's Ru": 2.37}, "its_most_stretched_bond": "C–H, by 5%", "bader_charge_of_the_bound_molecule_e": 0.1, "binding_energy_eV": {"r²SCAN+rVV10": -1.11, "rev-vdW-DF2": -0.87, "optB88-vdW": -0.97, "spread": "0.24 eV (22%)"}, "vibrations": "calculated", "desorption": {"log10_prefactor_per_second_at_250_C": 16.7, "log10_rate_constant_per_second": {"r²SCAN+rVV10": [4.2, 6.6, 8.2], "rev-vdW-DF2": [7.0, 8.9, 10.1], "optB88-vdW": [5.9, 8.0, 9.3], "spread": [2.8, 2.3, 1.9]}}}, "fastest_reaction_by_r²SCAN+rVV10_at_250_C": {"equation": "RuCp₂ → C₁₀H₉Ru* + H*, by C–H scission, on the face's metal atoms", "doubts": ["Some of these results are doubtful; see the notes after them."], "sort": "scission of one of its C–H bonds on the face's metal atoms", "lengths_at_its_top_Å": {"C–H, parting": 1.64}, "bader_charge_of_the_gas's_atoms_at_its_end_e": -0.34, "barrier_eV": {"r²SCAN+rVV10": 0.34, "rev-vdW-DF2": 0.37, "optB88-vdW": 0.42, "spread": "0.08 eV (24%)"}, "top_eV": {"r²SCAN+rVV10": -0.76, "rev-vdW-DF2": -0.51, "optB88-vdW": -0.54, "spread": "0.25 eV (33%)"}, "vibrations": "calculated", "log10_prefactor_per_second_at_250_C": 13.0, "notes_on_the_results": {"doubts": ["By r²SCAN+rVV10 at 250 °C its H could return within a second, so its rate holds only if that H is carried off.", "Its reaction energy is that of a lower form of the product, to which no way was calculated."]}}, "log10_rate_of_the_fastest_reaction_per_site_per_second": {"r²SCAN+rVV10": [4.2, 4.2, 4.1], "rev-vdW-DF2": [4.2, 4.2, 4.1], "optB88-vdW": [4.2, 4.2, 4.1], "spread": [0.0, 0.0, 0.0]}, "other_reactions": [{"equation": "RuCp₂ → Ru(C₅H₅)* + C₅H₅*", "doubts": ["Some of these results are doubtful; see the notes after them."], "r²SCAN+rVV10": {"top_eV": -0.29}, "notes_on_the_results": {"doubts": ["At 250 °C its product mostly falls back.", "One of its bonds parts where no saddle was located, so its saddle is that of another stage.", "Its reaction energy is that of a lower form of the product, to which no way was calculated."]}}]}}, "co_reactant_on_the_clean_surface": {"O-covered Ru": {"cell": "1.01 nm², 68 atoms before the gas, 3×3 k-points and 540 eV", "whole_molecule": {"shortest_distances_Å": {"its H to the face's Ru": 1.75}, "its_most_stretched_bond": "H–H, by 18%", "bader_charge_of_the_bound_molecule_e": -0.02, "binding_energy_eV": {"r²SCAN+rVV10": -0.7, "rev-vdW-DF2": -0.54, "optB88-vdW": -0.46, "spread": "0.24 eV (34%)"}, "vibrations": "calculated", "desorption": {"log10_prefactor_per_second_at_250_C": 14.8, "log10_rate_constant_per_second": {"r²SCAN+rVV10": [7.3, 8.7, 9.7], "rev-vdW-DF2": [9.2, 10.3, 11.0], "optB88-vdW": [10.1, 11.0, 11.6], "spread": [2.8, 2.3, 1.9]}}}, "fastest_reaction_by_r²SCAN+rVV10_at_250_C": {"equation": "H₂ → H* + H*, on the face's metal atoms", "doubts": ["Some of these results are doubtful; see the notes after them."], "sort": "scission of its H–H bond on the face's metal atoms", "lengths_at_its_top_Å": {"H–H, parting": 1.23}, "bader_charge_of_the_gas's_atoms_at_its_end_e": -0.46, "barrier_eV": {"r²SCAN+rVV10": 0.09, "rev-vdW-DF2": 0.1, "optB88-vdW": 0.14, "spread": "0.05 eV"}, "top_eV": {"r²SCAN+rVV10": -0.61, "rev-vdW-DF2": -0.44, "optB88-vdW": -0.32, "spread": "0.29 eV (48%)"}, "reaction_energy_eV": {"r²SCAN+rVV10": -0.86, "rev-vdW-DF2": -0.68, "optB88-vdW": -0.55, "spread": "0.31 eV (36%)"}, "vibrations": "calculated", "log10_prefactor_per_second_at_250_C": 12.9, "notes_on_the_results": {"doubts": ["By r²SCAN+rVV10 at 250 °C its H could return within a second, so its rate holds only if that H is carried off.", "Its reaction energy is that of a lower form of the product, to which no way was calculated."]}}, "log10_rate_of_the_fastest_reaction_per_site_per_second": {"r²SCAN+rVV10": [6.3, 6.2, 6.2], "rev-vdW-DF2": [6.3, 6.2, 6.2], "optB88-vdW": [6.2, 6.2, 6.1], "spread": [0.1, 0.0, 0.1]}, "other_reactions": [{"equation": "H₂ → H* + H*, with one H going to the face's O", "doubts": ["Some of these results are doubtful; see the notes after them."], "r²SCAN+rVV10": {"top_eV": 0.56, "reaction_energy_eV": -0.44}, "notes_on_the_results": {"doubts": ["At 250 °C its product mostly falls back.", "Its reaction energy is that of a lower form of the product, to which no way was calculated."]}}]}}, "co_reactant_on_what_the_precursor_leaves_at_250_C": {"SiO₂": {"the_fragment": "It's the product of O–H* + RuCp₂ → O–Ru(C₅H₅)* + CpH. The fragment is taken as given. An atom that is called the face's may be the fragment's.", "cell": "1.45 nm², 111 atoms before the gas, 1×1 k-points and 540 eV", "whole_molecule": {"shortest_distances_Å": {"its H to the face's Ru": 1.76}, "its_most_stretched_bond": "H–H, by 13%", "bader_charge_of_the_bound_molecule_e": -0.02, "binding_energy_eV": {"r²SCAN+rVV10": -0.39, "rev-vdW-DF2": -0.32, "optB88-vdW": -0.32, "HSE06-D3(BJ)": -0.38, "ωB97M-V": -0.4, "spread": "0.08 eV (21%)"}, "vibrations": "calculated", "desorption": {"log10_prefactor_per_second_at_250_C": 15.2, "log10_rate_constant_per_second": {"r²SCAN+rVV10": [11.8, 12.4, 12.9], "rev-vdW-DF2": [12.6, "at once", "at once"], "optB88-vdW": [12.6, "at once", "at once"], "HSE06-D3(BJ)": [11.9, 12.5, 13.0], "ωB97M-V": [11.7, 12.3, 12.8], "spread": [0.9, null, null]}}}, "fastest_reaction_by_r²SCAN+rVV10_at_250_C": {"equation": "Ru(C₅H₅)* + H₂ → RuH* + CpH", "doubts": ["Some of these results are doubtful; see the notes after them."], "sort": "transfer of its hydrogen to the fragment's C₅H₅", "lengths_at_its_top_Å": {"H–H, parting": 3.1, "H–C, forming": 1.1, "Ru–H, forming": 1.58}, "barrier_eV": {"r²SCAN+rVV10": 1.33, "rev-vdW-DF2": 1.29, "optB88-vdW": 1.24, "HSE06-D3(BJ)": 1.42, "ωB97M-V": 1.52, "spread": "0.28 eV (21%)"}, "top_eV": {"r²SCAN+rVV10": 0.94, "rev-vdW-DF2": 0.97, "optB88-vdW": 0.92, "HSE06-D3(BJ)": 1.04, "ωB97M-V": 1.13, "spread": "0.21 eV (22%)"}, "reaction_energy_with_the_by_product_in_the_gas_eV": {"r²SCAN+rVV10": 4.0, "rev-vdW-DF2": 4.14, "optB88-vdW": 4.1, "HSE06-D3(BJ)": 3.87, "ωB97M-V": 3.74, "spread": "0.40 eV (10%)"}, "the_same_with_the_product_settled_to_a_lower_form_which_the_rates_do_not_use_eV": {"r²SCAN+rVV10": 2.6, "rev-vdW-DF2": 2.95, "optB88-vdW": 2.92, "HSE06-D3(BJ)": 2.49, "ωB97M-V": 2.49, "spread": "0.46 eV (18%)"}, "desorption_barrier_of_the_by_product_eV": {"r²SCAN+rVV10": 4.0, "rev-vdW-DF2": 4.05, "optB88-vdW": 4.04, "HSE06-D3(BJ)": 3.75, "ωB97M-V": 3.51, "spread": "0.54 eV (14%)"}, "vibrations": "calculated", "log10_prefactor_per_second_at_250_C": 12.4, "notes_on_the_results": {"doubts": ["By r²SCAN+rVV10 at 250 °C its product mostly falls back, so its rate rests on the assumed further step, and would be higher if that is quicker.", "Another proposed path, which might be lower, came to nothing in DFT."]}}, "log10_rate_of_the_fastest_reaction_per_site_per_second": {"r²SCAN+rVV10": [-12.3, -11.9, -11.7], "rev-vdW-DF2": [-13.2, -12.7, -12.3], "optB88-vdW": [-12.9, -12.4, -12.1], "HSE06-D3(BJ)": [-13.6, -12.9, -12.5], "ωB97M-V": [-15.0, -14.1, -13.5], "spread": [2.7, 2.2, 1.8]}, "other_reactions": [{"equation": "Ru(C₅H₅)* + H₂ → RuH(C₅H₅)* + H*, with that H on an atom that held the fragment", "r²SCAN+rVV10": {"top_eV": 0.51, "reaction_energy_eV": 0.4}, "notes_on_the_results": {"doubts": ["At 250 °C its product mostly falls back."]}}]}}, "comparison": {"about": "These are calculated steps on ideal slabs, and no forecast of whether or where a film grows, even where the methods agree. A rule that we built on such steps called 22 of 50 published cases of selective deposition rightly (44%), where always saying “no selectivity” gets 25. What follows comes from the same states as the rates above. The precursor's uptake is how often an empty site gains it for at least a second. Where the bound molecule stays that long, every collision is assumed to count, less any that a calculated saddle before that state turns back. Otherwise it's the collisions times the chance of its likeliest reaction that leaves its central atom there. It has a range where a product can fall back or carry that atom off, or where the whole molecule, if it ignored its neighbours, would fill most sites but leaves within a second, as the further step that uses that state up takes a second or no time. Where r²SCAN+rVV10 has a by-product leave within that second, its calculated exit is the further step, and gives no range.", "log10_of_the_precursor's_uptake_on_O-covered Ru_over_that_on_SiO₂": {"r²SCAN+rVV10": ["12.3 to 17.2", 14.6, 12.2], "rev-vdW-DF2": ["13.1 to 17.4", 14.6, 12.1], "optB88-vdW": ["8.4 to 13.1", 11.6, 9.6], "spread": [4.7, 3.0, 2.6]}, "at_250_C": "By r²SCAN+rVV10, on O-covered Ru the precursor is taken up by reacting (RuCp₂ → C₁₀H₉Ru* + H*, by C–H scission, on the face's metal atoms), at about 10^4 s⁻¹. On O-covered Ru that holds only if the H that it loses doesn't return. On SiO₂ the precursor is taken up by reacting (O–H* + RuCp₂ → O–Ru(C₅H₅)* + CpH), at under 10^-10 s⁻¹. Its calculated uptake is at least tenfold faster on O-covered Ru by all 3 methods."}, "run_times": {"about": "Measured hours of all the calculations that this pair draws on, most of which other records share. A card is a GPU.", "programs": ["dft", "dft", "PET-MAD-S 1.6.0", "simple-dftd3 1.7"], "r²SCAN+rVV10": {"core_hours": 683.38}, "rev-vdW-DF2": {"core_hours": 59.74}, "optB88-vdW": {"core_hours": 45.62}, "HSE06-D3(BJ)": {"core_hours": 29.04, "card_hours": 0.06}, "ωB97M-V": {"core_hours": 95.82, "card_hours": 0.15}, "searches, and other runs": {"core_hours": 196.17, "card_hours": 0.12}}}